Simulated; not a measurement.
{"capacitor": "A film of polar (Pca2₁) HfO₂ (111), 6 cation planes thick, at the polar bulk's lattice, between Ru(0001) electrodes, with 1/2 O removed for each outermost cation at the top face", "model": "It's a periodic stack at 0 K, which starts as one domain with abrupt, coherent interfaces, though the search may move their outermost anions. One slab of the electrode joins the film's top to the next image's bottom, which shorts the capacitor. The cell's area is 44.9 Å², each plane has 4 of the film's cations, and the electrodes are strained onto it. Unless a change is named, the film starts stoichiometric, with each face ending in a whole plane of O, one for each outermost cation. Its polar axis is at about 55° to its normal. Polarisation is counted from the cubic fluorite's, with every O kept between its two planes of cations.", "method": "Plane-wave PAW DFT in VASP 6.6.1 at 520 eV, with 4 irreducible k-points, Gaussian smearing of 0.15 eV and no spin. For each face the learned potential PET-MAD proposed structures, from a basin-hopping search of the registry and the outermost atoms' places, at one orientation of the electrode. Where it found several low ones, they were ranked by three DFT steps each, in a film of 4 cation planes whose middle was held as in the bulk. The whole stack's atoms and its third cell vector were then relaxed in r²SCAN+rVV10, with PET-MAD proposing the steps. Every other method is a single point on that structure. A barrier is the distance from the Fermi level to the film's band edge, extrapolated to its outermost cations along the straight line of the electrostatic potential at its middle's atoms, whose slope is the field. In a polar (001) fluorite that line is fitted with a tail from each face, which falls to 31% a plane, so its field is the one that the middle would have without the faces' distortions. r²SCAN+rVV10's edges are those of a crystal that repeats the film's middle, on a Γ-centred mesh and without spin–orbit coupling. Each other method's edges are those, moved by its difference from r²SCAN+rVV10 in the bulk. r²SCAN+rVV10, PBEsol, LDA and RPBE, whose gaps are too small, are each self-consistent in the whole stack, as is TASK, whose gap is wider. The values with HSE06's edges keep r²SCAN+rVV10's potential and Fermi level in the stack. The polarisation is the Berry phase of the crystal that repeats the middle, and the displacement field adds the electrons' response to the film's field, by PBEsol's optical permittivity. A layer's offset is null where it lacks a fifth or more of the bulk's anions. A contact is a pair within 1.2 times the sum of its covalent radii, and isn't a bond where anions lie between two metals.", "known_errors": "These ideal interfaces miss our marks against measured ones, which are rough, oxidised and full of defects. Our 52 barriers with HSE06's edges are a mean of 0.6 eV (28%) off, counting three that we couldn't calculate as wholly wrong, and their changes between electrodes 0.47 eV (94%), with 71% of signs right. In GaN the Fermi level always came out too near the valence band, by up to 1.2 eV. In our own tests, HSE06 in the whole stack differed from its edges alone by a mean of 0.15 eV, and by up to 0.7 (25%). An electrode twice as thick moved two stacks' barriers by up to 0.07 eV (3%), and Quantum ESPRESSO matched VASP's PBEsol barriers to a mean of 0.01 eV (under 1%). The barriers' changes on switching also miss our mark. Eight are a mean of 0.7 eV (130%) from measured ones, which is worse than guessing no change. SrRuO₃'s screening length on BaTiO₃ is 2.1 and 3.4 times two measured ones. An electrode twice as thick moved two stacks' changes by 0.05 eV (14 and 10%). The four built-in voltages that we checked against measurements were a mean of 1.3 V (about 190%) off, and two had the wrong sign. These energies have no measured values to be checked against. Faces of nearly the same energy can have very different barriers, and the search can miss a lower one. Between HfO₂, Hf₀.₅Zr₀.₅O₂ and ZrO₂ on one electrode, beyond the usual shift between those films, 30% of the barriers differed by over 0.25 eV (14% of their mean), and the worst by 2.5 eV, which can reverse the change on switching. So such a difference may come from the face that was found, and not from the film or electrode.", "numerical_checks": {"polarised_upwards": "The relaxation took 5 DFT points, and left a largest force of 0.013 eV/Å. A single point with spin ended with no moment over 0.05 µB. A finer k-mesh moves PBEsol's barriers by up to 0.006 eV (0.1% of its gap), and the voltage across the film from -0.152 to -0.147 V (by 3%).", "polarised_downwards": "The relaxation took 5 DFT points, and left a largest force of 0.016 eV/Å. A single point with spin ended with no moment over 0.05 µB. A finer k-mesh moves PBEsol's barriers by up to 0.005 eV (0.1% of its gap), and the voltage across the film from -0.355 to -0.355 V (by 0%)."}, "the_film's_bulk": {"lattice": "stress-free", "atoms_in_its_cell": 12, "that_cell's_r²SCAN+rVV10_edges_A": [5.221, 5.012, 5.035], "angles_deg": [90.0, 90.0, 90.0], "gaps_eV": {"r²SCAN+rVV10": 4.95, "PBEsol": 4.36, "LDA": 4.28, "RPBE": 4.54, "TASK": 5.82, "HSE06": 6.12}, "the_polar_phase's_r²SCAN+rVV10_polarisation_across_the_film_uC_per_cm2": 32.0, "its_PBEsol_optical_permittivity": 5.09}, "the_electrodes": {"crystal": "hcp Ru", "face": "Ru(0001)", "r²SCAN+rVV10_bulk_a_b_c_A": [2.699, 2.699, 4.255], "principal_strains_to_fit_the_film_percent": [2.1, -0.5], "atomic_planes": 6, "atoms_in_its_first_plane": {"Ru": 7}}, "on_switching": {"about": "Each polarity has its own lowest interfaces, so these include any change in their bonding or registry, which a real electrode may not follow. The effective screening length is ε₀ times the barrier's change over the displacement field's, and is negative where that bonding outweighs the imperfect screening.", "the_bottom_electrode": {"electron_barrier_with_the_polarisation_pointing_away_less_towards_it_eV": {"r²SCAN+rVV10": -0.31, "PBEsol": -0.28, "LDA": -0.28, "RPBE": -0.29, "TASK": -0.33, "the_methods_agree_in_sign": "yes", "PBEsol_on_a_finer_k-mesh": -0.28}, "r²SCAN+rVV10_effective_screening_length_A": -0.042}, "the_top_electrode": {"electron_barrier_with_the_polarisation_pointing_away_less_towards_it_eV": {"r²SCAN+rVV10": 0.1, "PBEsol": 0.08, "LDA": 0.08, "RPBE": 0.08, "TASK": 0.1, "the_methods_agree_in_sign": "yes", "PBEsol_on_a_finer_k-mesh": 0.08}, "r²SCAN+rVV10_effective_screening_length_A": 0.013}, "built-in_voltage_as_the_top's_electron_barrier_less_the_bottom's_interpolated_to_no_displacement_field_V": {"r²SCAN+rVV10": -0.26, "PBEsol": -0.24, "LDA": -0.24, "RPBE": -0.24, "TASK": -0.29, "the_methods_agree_in_sign": "yes"}, "mean_of_the_two_electron_barriers_upwards_less_downwards_eV": {"r²SCAN+rVV10": -0.21, "PBEsol": -0.18, "LDA": -0.18, "RPBE": -0.18, "TASK": -0.22, "the_methods_agree_in_sign": "yes"}, "energy_polarised_upwards_less_downwards_J_per_m2": {"r²SCAN+rVV10": -0.12, "PBEsol": -0.11, "LDA": -0.1, "RPBE": -0.17, "the_methods_agree_in_sign": "yes", "PBEsol_on_a_finer_k-mesh": -0.1}, "r²SCAN+rVV10_voltage_on_the_top_electrode_that_would_make_both_equally_stable_to_first_order_V": 0.19}, "what_the_change_does": {"about": "These are against the same capacitor with no change. The changed face was searched afresh, so they include any change in its reconstruction or registry, which can outweigh a small change's own effect. The O goes to O₂ at 0 K, with no zero-point energy or correction of the molecule's binding.", "without_the_change": "It stays polar, with 108% of the bulk's polarisation across its middle.", "polarised_upwards": {"outcome": "It stays polar, with 93% of the bulk's polarisation across its middle.", "shift_of_the_top's_electron_barrier_eV": {"r²SCAN+rVV10": -0.49, "PBEsol": -0.42, "LDA": -0.44, "RPBE": -0.44, "TASK": -0.53, "the_methods_agree_in_sign": "yes"}, "energy_of_the_change_eV_for_each_atom_removed": {"r²SCAN+rVV10": 3.9, "PBEsol": 3.56, "LDA": 4.0, "RPBE": 3.1, "the_methods_agree_in_sign": "yes", "PBEsol_on_a_finer_k-mesh": 3.56}}, "polarised_downwards": {"outcome": "It stays polar, with 112% of the bulk's polarisation across its middle.", "shift_of_the_top's_electron_barrier_eV": {"r²SCAN+rVV10": -0.18, "PBEsol": -0.16, "LDA": -0.17, "RPBE": -0.17, "TASK": -0.21, "the_methods_agree_in_sign": "yes"}, "energy_of_the_change_eV_for_each_atom_removed": {"r²SCAN+rVV10": 4.08, "PBEsol": 3.72, "LDA": 4.14, "RPBE": 3.33, "the_methods_agree_in_sign": "yes", "PBEsol_on_a_finer_k-mesh": 3.7}}}, "polarised_upwards": {"outcome": "It stays polar, with 93% of the bulk's polarisation across its middle.", "between_the_outermost_cation_planes_A": 14.73, "barriers_at_the_bottom_and_top_eV": {"HSE06's edges on r²SCAN+rVV10's line-up": {"for_electrons": [2.43, 2.26], "for_holes": [3.67, 3.84]}, "r²SCAN+rVV10": {"for_electrons": [2.0, 1.84], "for_holes": [2.92, 3.09]}, "PBEsol": {"for_electrons": [1.73, 1.58], "for_holes": [2.61, 2.77]}, "LDA": {"for_electrons": [1.65, 1.5], "for_holes": [2.61, 2.76]}, "RPBE": {"for_electrons": [1.86, 1.71], "for_holes": [2.67, 2.82]}, "TASK": {"for_electrons": [2.5, 2.31], "for_holes": [3.3, 3.49]}, "PBEsol_on_a_finer_k-mesh": {"for_electrons": [1.73, 1.58], "for_holes": [2.62, 2.77]}}, "upward_field_in_the_film_MV_per_cm": {"r²SCAN+rVV10": -1.1, "PBEsol": -1.0, "LDA": -1.0, "RPBE": -1.0, "TASK": -1.3}, "r²SCAN+rVV10_in_the_middle": {"upward_polarisation_of_its_structure_at_no_field_uC_per_cm2": 29.8, "upward_displacement_field_uC_per_cm2": 29.3, "strain_across_the_film_percent": 0.1}, "r²SCAN+rVV10_cation_planes_from_the_bottom": {"height_A": [0.0, 2.95, 5.89, 8.83, 11.77, 14.73], "cations'_offset_above_their_layer's_anions_A": [0.13, 0.16, 0.16, 0.16, 0.16, null], "that_offset_in_the_bulk_A": [0.17, 0.17, 0.17, 0.17, 0.17, 0.17], "states_at_the_Fermi_level_per_eV_and_cation": [0.12, 0.0058, 0.00031, 0.00036, 0.0089, 0.18], "cations'_mean_Bader_charge_e": [2.56, 2.66, 2.66, 2.66, 2.66, 2.29]}, "r²SCAN+rVV10_interfaces": {"bottom": {"outermost_cations_to_the_electrode's_first_plane_A": 2.89, "that_plane's_buckling_A": 0.14, "outermost_non-metals'_heights_beyond_those_cations_A": {"O": [0.7, 0.76, 0.82, 0.97]}, "contacts_from_the_film_to_the_electrode": [{"pair": "O–Ru", "per_nm2": 11.1, "shortest_and_mean_A": [1.98, 2.21]}, {"pair": "Hf–Ru", "per_nm2": 33.4, "shortest_and_mean_A": [2.95, 3.43]}], "Bader_charge_of_the_electrode's_nearer_half_e_per_nm2": 1.14, "outermost_non-metals'_mean_Bader_charges_e": {"O": -1.24}, "search": "Of 192 structures relaxed on PET-MAD, no other was distinct and low enough to try in DFT."}, "top": {"outermost_cations_to_the_electrode's_first_plane_A": 2.46, "that_plane's_buckling_A": 0.15, "outermost_non-metals'_heights_beyond_those_cations_A": {"O": [0.03, 0.39]}, "contacts_from_the_film_to_the_electrode": [{"pair": "O–Ru", "per_nm2": 4.5, "shortest_and_mean_A": [2.18, 2.29]}, {"pair": "Hf–Ru", "per_nm2": 37.9, "shortest_and_mean_A": [2.64, 3.18]}], "Bader_charge_of_the_electrode's_nearer_half_e_per_nm2": -3.98, "outermost_non-metals'_mean_Bader_charges_e": {"O": -1.27}, "search": "PET-MAD relaxed 192 structures, and DFT tried 3. In J/m² over the chosen one they had 0.00, 0.07, 0.28 in r²SCAN+rVV10, roughly, and 0.00, 0.02, 0.31 on PET-MAD."}}, "r²SCAN+rVV10_structure": {"formula": "O46Hf24Ru42", "cell_A": [[-3.471, 6.199, 0.0], [-7.237, 0.0, 0.0], [-2.248, -0.445, 30.549]], "only_these_atoms_are_printed": "those from 0.7 Å inside the outermost cations' planes to 3.7 Å outside", "atoms_x_y_z_A": "Ru -5.79 2.94 -2.94; Ru -7.83 4.68 -2.94; Ru -3.79 1.14 -2.92; Ru -6.31 0.37 -2.90; Ru -1.19 1.99 -2.88; Ru -3.27 3.81 -2.83; Ru -5.31 5.57 -2.81; O -7.82 4.46 -0.97; O -1.09 1.62 -0.82; O -5.61 1.09 -0.76; O -3.30 4.17 -0.70; O -5.47 5.31 -0.36; Hf -3.53 6.17 -0.11; Hf -5.17 3.18 -0.07; Hf -7.32 6.19 -0.02; Hf -8.91 3.22 0.20; O -3.51 1.99 0.54; O -5.00 5.37 14.04; Hf -6.74 4.37 14.63; Hf -3.24 4.28 14.71; O -8.61 3.50 14.76; Hf -0.98 1.27 14.77; Hf -4.91 1.38 14.80; O -6.61 0.07 15.11; Ru -3.99 3.06 17.11; Ru -8.52 3.91 17.12; Ru -5.95 4.88 17.19; Ru -3.30 5.82 17.20; Ru -1.95 1.32 17.22; Ru -6.48 2.23 17.24; Ru -4.44 0.46 17.26"}}, "polarised_downwards": {"outcome": "It stays polar, with 112% of the bulk's polarisation across its middle.", "between_the_outermost_cation_planes_A": 14.68, "barriers_at_the_bottom_and_top_eV": {"HSE06's edges on r²SCAN+rVV10's line-up": {"for_electrons": [2.74, 2.36], "for_holes": [3.37, 3.76]}, "r²SCAN+rVV10": {"for_electrons": [2.32, 1.93], "for_holes": [2.63, 3.01]}, "PBEsol": {"for_electrons": [2.01, 1.66], "for_holes": [2.35, 2.71]}, "LDA": {"for_electrons": [1.93, 1.58], "for_holes": [2.35, 2.7]}, "RPBE": {"for_electrons": [2.15, 1.78], "for_holes": [2.4, 2.76]}, "TASK": {"for_electrons": [2.83, 2.41], "for_holes": [2.99, 3.41]}, "PBEsol_on_a_finer_k-mesh": {"for_electrons": [2.01, 1.65], "for_holes": [2.36, 2.71]}}, "upward_field_in_the_film_MV_per_cm": {"r²SCAN+rVV10": -2.6, "PBEsol": -2.4, "LDA": -2.4, "RPBE": -2.5, "TASK": -2.9}, "r²SCAN+rVV10_in_the_middle": {"upward_polarisation_of_its_structure_at_no_field_uC_per_cm2": -35.9, "upward_displacement_field_uC_per_cm2": -37.1, "strain_across_the_film_percent": -0.1}, "r²SCAN+rVV10_cation_planes_from_the_bottom": {"height_A": [0.0, 2.92, 5.85, 8.79, 11.72, 14.68], "cations'_offset_above_their_layer's_anions_A": [-0.24, -0.18, -0.19, -0.19, -0.18, null], "that_offset_in_the_bulk_A": [-0.17, -0.17, -0.17, -0.17, -0.17, -0.17], "states_at_the_Fermi_level_per_eV_and_cation": [0.14, 0.0067, 0.00039, 0.00041, 0.0085, 0.18], "nearest_phase_of_each_layer": ["polar downwards, but distorted", "polar downwards", "polar downwards", "polar downwards", "polar downwards", null], "cations'_mean_Bader_charge_e": [2.51, 2.66, 2.66, 2.66, 2.66, 2.39]}, "r²SCAN+rVV10_interfaces": {"bottom": {"outermost_cations_to_the_electrode's_first_plane_A": 2.79, "that_plane's_buckling_A": 0.16, "outermost_non-metals'_heights_beyond_those_cations_A": {"O": [-0.3, 0.62, 0.72, 0.78]}, "contacts_from_the_film_to_the_electrode": [{"pair": "O–Ru", "per_nm2": 6.7, "shortest_and_mean_A": [2.05, 2.1]}, {"pair": "Hf–Ru", "per_nm2": 31.2, "shortest_and_mean_A": [2.96, 3.34]}], "Bader_charge_of_the_electrode's_nearer_half_e_per_nm2": -0.86, "outermost_non-metals'_mean_Bader_charges_e": {"O": -1.27}, "search": "PET-MAD relaxed 192 structures, and DFT tried 4. In J/m² over the chosen one they had 0.00, 0.03, 0.13, 0.07 in r²SCAN+rVV10, roughly, and 0.00, 0.01, 0.10, 0.20 on PET-MAD."}, "top": {"outermost_cations_to_the_electrode's_first_plane_A": 2.58, "that_plane's_buckling_A": 0.16, "outermost_non-metals'_heights_beyond_those_cations_A": {"O": [0.44, 0.53]}, "contacts_from_the_film_to_the_electrode": [{"pair": "O–Ru", "per_nm2": 6.7, "shortest_and_mean_A": [2.08, 2.22]}, {"pair": "Hf–Ru", "per_nm2": 35.7, "shortest_and_mean_A": [2.76, 3.23]}], "Bader_charge_of_the_electrode's_nearer_half_e_per_nm2": -2.39, "outermost_non-metals'_mean_Bader_charges_e": {"O": -1.26}, "search": "PET-MAD relaxed 192 structures, and DFT tried 2. In J/m² over the chosen one they had 0.00, 0.00 in r²SCAN+rVV10, roughly, and 0.00, 0.08 on PET-MAD."}}, "r²SCAN+rVV10_structure": {"formula": "O46Hf24Ru42", "cell_A": [[-3.471, 6.199, 0.0], [-7.237, 0.0, 0.0], [-0.979, 0.158, 30.516]], "only_these_atoms_are_printed": "those from 0.7 Å inside the outermost cations' planes to 3.7 Å outside", "atoms_x_y_z_A": "Ru -8.20 2.19 -2.85; Ru -6.13 0.42 -2.82; Ru -2.94 3.92 -2.80; Ru -5.55 3.02 -2.80; Ru -3.49 1.32 -2.77; Ru -7.65 4.85 -2.76; Ru -4.87 5.81 -2.69; O -5.76 2.82 -0.78; O -7.82 4.57 -0.72; O -4.24 6.09 -0.62; Hf -5.89 4.84 -0.09; Hf -9.70 4.90 -0.05; Hf -7.53 1.93 0.03; Hf -4.05 1.95 0.11; O -2.16 2.70 0.30; O -5.76 0.72 0.55; O -7.41 4.25 14.12; Hf -1.85 3.01 14.56; Hf -5.58 3.05 14.67; Hf -6.95 6.15 14.72; Hf -7.29 0.11 14.76; O -5.30 0.82 14.91; O -5.12 5.03 15.11; O -7.39 2.06 15.21; Ru -5.48 0.32 17.18; Ru -2.42 3.87 17.18; Ru -4.50 5.51 17.23; Ru -2.97 1.24 17.24; Ru -7.56 2.12 17.28; Ru -7.03 4.75 17.31; Ru -4.94 2.95 17.35"}}, "run_times": ["r²SCAN+rVV10 relaxation of the film's bulk crystal in VASP (12 atoms): 676 s on 32 vCPUs (AMD EPYC).", "r²SCAN+rVV10, PBEsol, LDA, RPBE, TASK band edges of the film's bulk crystal in VASP (12 atoms): 71 s on 32 vCPUs (AMD EPYC).", "HSE06 band edges of the film's bulk crystal in VASP (12 atoms): 1,942 s on 32 vCPUs (AMD EPYC).", "r²SCAN+rVV10 Berry phases and PBEsol optical permittivity of the film's bulk crystal in VASP (12 atoms): 841 s on 32 vCPUs (AMD EPYC).", "r²SCAN+rVV10 relaxation of an electrode's bulk crystal in VASP (2 atoms): 217 s on 16 vCPUs (AMD EPYC).", "r²SCAN+rVV10 relaxation and single points of a molecule in VASP (2 atoms): 313 s on 16 vCPUs (AMD EPYC).", "search for an interface's structure with the learned potential PET-MAD, 4 runs (76 to 78 atoms): 321 to 458 s each on 32 vCPUs (AMD EPYC, Intel Xeon).", "first relaxation of a capacitor with the learned potential PET-MAD, 12 runs (88 to 114 atoms): 12 to 22 s each on 8 vCPUs (AMD EPYC, Intel Xeon).", "r²SCAN+rVV10 relaxation of a capacitor in VASP, with steps from PET-MAD, 12 runs (88 to 114 atoms): 1,089 to 2,650 s each on 32 vCPUs (AMD EPYC, Intel Xeon).", "r²SCAN+rVV10 single point of a capacitor in VASP, with Bader charges by critic2, 3 runs (112 to 114 atoms): 981 to 1,254 s each on 32 vCPUs (AMD EPYC, Intel Xeon).", "PBEsol, LDA, RPBE single points of a capacitor in VASP, 3 runs (112 to 114 atoms): 890 to 1,112 s each on 32 vCPUs (AMD EPYC, Intel Xeon).", "PBEsol single point of a capacitor in VASP, 3 runs (112 to 114 atoms): 1,005 to 1,226 s each on 32 vCPUs (AMD EPYC).", "r²SCAN+rVV10 single point of a capacitor with spin in VASP, 3 runs (112 to 114 atoms): 2,167 to 2,853 s each on 32 vCPUs (AMD EPYC, Intel Xeon).", "TASK single point of a capacitor in VASP, 3 runs (112 to 114 atoms): 998 to 1,451 s each on 32 vCPUs (AMD EPYC).", "r²SCAN+rVV10 band edges and Berry phase of a crystal that repeats the film's middle in VASP, 3 runs (12 atoms): 72 to 87 s each on 32 vCPUs (AMD EPYC, Intel Xeon)."]}